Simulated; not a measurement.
{"formula": "Ge3Te2Se", "space_group": "P3m1", "property": "refractive index and optical absorption", "method": {"name": "r²SCAN+rVV10 by independent particles, moved to HSE06's gap, without excitons, local fields, phonons or spin–orbit coupling", "program": "dft", "known_error": "In our tests on 54 crystals with direct gaps over 1.2 eV, it missed the refractive index measured below the gap by 3% on average, while Abbe numbers were about a quarter too high, and absorption near the edge was often only half the measured."}, "notes": ["If p, d or f levels of Te form a band edge, spin–orbit coupling mixes them, which can shrink the spread between polarisations.", "The remaining notes are on the crystal's structure and ground state.", "Without spin–orbit coupling, a narrow gap in r²SCAN+rVV10 of a compound of Sb, Te, Hg or Tl can be too wide as well as too narrow.", "With spin–orbit coupling a gap in r²SCAN+rVV10 is usually too narrow, so it needn't be nearer the real one than the gap without."], "caution": "The crystal's structure or ground state is in some doubt; see the notes after the results.", "values": {"refractive_index_at_long_wavelengths": 5.57, "electronic_permittivity": 31.0, "refractive_index_at_589_nm": 5.85, "refractive_index_at_589_nm_by_polarisation": {"across c": 5.74, "along c": 6.18}, "birefringence_at_long_wavelengths": 0.476, "birefringence_at_589_nm": 0.433, "abbe_number": null, "onset_of_direct_absorption_at_1_per_μm_eV": 0.94, "onset_above_band_gap_eV": 0.2, "onset_of_direct_absorption_at_10_per_μm_eV": 1.14, "direct_absorption_at_589_nm_per_μm": 94, "efficiency_of_an_ideal_solar_cell_0.5_μm_thick_by_direct_absorption_percent": 21.4}, "structure": {"cell": {"a": 4.093, "c": 10.597}, "sites": [["Ge", "1a", 0, 0, 0], ["Ge", "1b", "1/3", "2/3", 0.309], ["Ge", "1c", "2/3", "1/3", 0.6559], ["Te", "1a", 0, 0, 0.4506], ["Te", "1b", "1/3", "2/3", 0.797], ["Se", "1c", "2/3", "1/3", 0.1179]], "relaxed_in": "r²SCAN+rVV10", "starting_structure": "a calculated one from the Open Quantum Materials Database"}, "ground_state": {"method": "r²SCAN+rVV10", "program": "dft", "energy_above_hull_meV_per_atom": 44, "magnetic_order": "none"}, "notes_on_the_results": {"notes": ["Every transition is moved up by 0.21 eV, which makes the least direct gap 0.92 eV, as in HSE06. The band gap in HSE06 is 0.74 eV, and without phonons nothing is absorbed between the two.", "The transition across r²SCAN+rVV10's least direct gap, at L, is allowed: its Kane energy 2|p|²/m is 3.0 eV, as a mean over polarisations (0.11 across c and 8.8 along c).", "Some polarisation reaches 1 per μm at 0.92 eV, and at 1.05 eV all of them do, a spread of 0.13 eV. By axis, it is first reached at 1.05 eV across c and 0.92 eV along c.", "Up to 8 eV, the mean ε₂, smoothed, has peaks of 50 at 2.1 eV and 5.8 at 6.2 eV.", "Light of 589 nm lies above the direct gap, so the index there is the real part of a complex one, which we haven't tested and which can change fast with the wavelength. The mean index doesn't rise from 656 nm to 486, where it is 6.68 and 4.54, so it has no Abbe number.", "Sunlight (AM1.5G) offers 58.5 mA/cm² above the band gap of 0.74 eV, of which a film 500 nm thick on a mirror, with no reflection at its front, absorbs 51.0. With only the radiative loss of a perfect absorber with that gap, a film's efficiency would be 21.4%.", "Spin–orbit coupling, which is left out, narrows the band gap by 0.16 eV, but hardly changes the least direct one.", "The onsets share the error of HSE06's gap. In our tests on 27 semiconductors to which it gave under 1 eV, HSE06 missed the measured gap by 0.2 eV on average.", "The remaining notes are on the crystal's structure and ground state.", "Learned potentials relaxed some other structures of this formula and put them higher, and DFT didn't calculate them, so one may still be lower."]}, "run_times": {"this_property": ["HSE06 single point with band energies (6 atoms, 144 k-points, bands at 7 k-points): 1.7 min on 16 vCPUs (AMD EPYC).", "r²SCAN+rVV10 single point with independent-particle optics, 2 runs (6 atoms, 243 k-points): 16 s (1 k-point for the optics, 10 empty bands) and 5.1 min (29 empty bands) on 4 vCPUs (AMD EPYC).", "Together these used 48 vCPU-minutes."]}}